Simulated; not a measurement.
{"formula": "Ti2PdPt", "space_group": "Cmmm", "property": "altermagnetism and spin splitting", "method": {"name": "r²SCAN", "program": "dft", "known_error": "Its classing of a given order agreed with a second analysis for all 137 antiferromagnets in our tests, so it is as sure as the calculated order and structure."}, "notes": ["The values leave out spin–orbit coupling.", "The remaining notes are on the crystal's structure and ground state.", "r²SCAN can give a metal moments that are too large, or that the real one lacks, and can choose the wrong order."], "values": {"is_altermagnet": false, "largest_spin_moment_within_a_sphere_μB": 0.63, "best_other_order_less_best_altermagnet_meV_per_magnetic_atom": -42}, "structure": {"cell": {"a": 5.658, "b": 7.695, "c": 2.829}, "sites": [["Ti", "4e", 0.25, 0.25, 0], ["Pd", "2c", 0.5, 0, 0.5], ["Pt", "2d", 0, 0, 0.5]], "relaxed_in": "r²SCAN", "starting_structure": "a calculated one from the Alexandria database"}, "ground_state": {"method": "r²SCAN", "program": "dft", "energy_above_hull_meV_per_atom": 24, "magnetic_order": "antiferromagnetic"}, "notes_on_the_results": {"notes": ["In the calculated order, spins are parallel out to 2.83 Å, and opposed in all of the Ti–Ti pairs at 3.85 Å and in none at 4.00 Å. The real crystal's pattern can be another.", "It isn't an altermagnet, since a translation takes one spin's atoms to the other's, which makes the two spins' bands the same at every k-point. Of the orders that were searched, the best altermagnet lies 42 meV per Ti higher. That compares the best order of each sort on the structure and k-points of the search's rougher runs, and so leaves out what each gains by relaxing."]}}